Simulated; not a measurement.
{"title": "Ge in place of Si, by its depth in Si(001)-2×1, strained by +1.5% in its plane", "sort": "surface segregation", "process": "epitaxy on Si from the vapour, or its doping, pretreatment or contamination", "equation": "Ge (deep) + Si (shallow) → Ge (shallow) + Si (deep)", "surface": "Si(001)-2×1, strained by +1.5% in its plane: rows of dimers, eight to a cell. It is clean.", "series": [{"series": "surface segregation, as the strain changes (dopant: Ge; crystal: Si; face: (001)-2×1; cover: none)", "what_changes": "the strain", "here": "strained by +1.5% in its plane"}, {"series": "surface segregation, as the dopant changes (crystal: Si; face: (001)-2×1; cover: none; strain: strained by +1.5% in its plane)", "what_changes": "the dopant", "here": "Ge"}, {"series": "surface segregation, as the cover changes (dopant: Ge; crystal: Si; face: (001)-2×1; strain: strained by +1.5% in its plane)", "what_changes": "the cover", "here": "none"}], "method": {"slab": "The slab has 14 atomic layers, and was built, before its strain, at the bulk's r²SCAN+rVV10 lattice constants. Its lowest two layers are held, as is the underside's ending of H. The top's reconstruction and cover were chosen, and weren't tested against others. The dopant was relaxed from the lattice's sites. No other form, such as an interstitial, was searched for. For this record DFT relaxed all but the 64 held atoms of the slab's 256 (GeSi₂₂₃H₃₂), in a periodic cell of 15.61 by 15.61 Å at 90° (2.44 nm²) that is 30 Å high.", "dft": "Plane-wave PAW DFT in our DFT code, with a cutoff of 510 eV (around which the plane waves fade out), the single k-point (0.25, 0.25), Gaussian smearing of 0.02 eV and a dipole correction. Structures were converged on r²SCAN+rVV10's own forces, to 0.03 eV/Å unless a doubt says otherwise, by our optimiser, in which a learned potential only chooses the next point. Each energy is then a single point with a search for lower electronic states, magnetic ones included. The values in HSE06-D3(BJ), rev-vdW-DF2 and RPBE are such single points on r²SCAN+rVV10's structures, and not those methods' own minima or saddles. RPBE has no dispersion term, so can put a state that dispersion binds, as it does a large adsorbed molecule, far too high.", "search": "Each slab was relaxed by DFT from the built lattice, with no search for rebuilt forms, so a lower form may exist."}, "known_errors": ["This sort of step missed our check against measurements. Against 6 measured segregation enthalpies on Si(001) and Ge(001), r²SCAN+rVV10 was off by 0.29 eV on average (53% of their mean size), and too low in 4. On the same structures the error was 0.30 eV (53%) in HSE06-D3(BJ), 0.26 eV (47%) in rev-vdW-DF2, 0.28 eV (51%) in RPBE. Of 9 differences over 0.3 eV between those cases, r²SCAN+rVV10 had the right sign in 8, and was off by 0.39 eV (72%) on average. The references are all one laboratory's, from growth that may not have reached equilibrium, and no compound was checked.", "On our structures, mostly of non-metals, VASP's single points repeated 133 of r²SCAN+rVV10's barriers to 0.008 eV on average (1% of their mean size), and 159 reaction energies to 0.012 eV (1%). A finer k-mesh moved such values by under 0.01 eV on average (under 1%), and by 0.17 eV at most.", "Segregation energies can depend more on the k-mesh than that average, where the dopant gives a carrier. A dopant can also give its carrier to the surface's own states, and its energy then needn't have levelled off by the deep reference's layer.", "Energies are electronic ones, extrapolated to no smearing, with no zero-point, thermal or entropy terms and no spin–orbit coupling. They hold for this slab and coverage, and the slab's size wasn't varied for this case."], "values": [{"quantity": "segregation energy to the top atomic layer", "definition": "The neutral slab's energy with the Ge atom there, less that with it in the ninth atomic layer, so it's negative where the shallower site is favoured. There is one Ge atom to 244 Å² of the face, so neither state is the dilute bulk's.", "eV": {"r²SCAN+rVV10": -0.32, "HSE06-D3(BJ)": -0.31, "rev-vdW-DF2": -0.39, "RPBE": -0.41}, "agreement": "The slab's 3 methods with dispersion agree on the sign, and span 0.08 eV, or 25% of r²SCAN+rVV10's value. RPBE, without dispersion, has the same sign as r²SCAN+rVV10."}, {"quantity": "segregation energy to the second atomic layer", "definition": "As for the value before, at this site.", "eV": {"r²SCAN+rVV10": -0.01, "HSE06-D3(BJ)": -0.02, "rev-vdW-DF2": -0.05, "RPBE": -0.04}, "agreement": "The slab's 3 methods with dispersion agree on the sign, and span 0.04 eV."}, {"quantity": "segregation energy to the third atomic layer (between the dimer rows)", "definition": "As for the value before, at this site.", "eV": {"r²SCAN+rVV10": -0.05, "HSE06-D3(BJ)": -0.05, "rev-vdW-DF2": -0.06, "RPBE": -0.06}, "agreement": "The slab's 3 methods with dispersion agree on the sign, and span 0.01 eV. RPBE, without dispersion, has the same sign as r²SCAN+rVV10."}, {"quantity": "segregation energy to the third atomic layer (under a dimer row)", "definition": "As for the value before, at this site.", "eV": {"r²SCAN+rVV10": 0.04, "HSE06-D3(BJ)": 0.06, "rev-vdW-DF2": 0.03, "RPBE": 0.04}, "agreement": "The slab's 3 methods with dispersion agree on the sign, and span 0.03 eV. RPBE, without dispersion, has the same sign as r²SCAN+rVV10."}, {"quantity": "segregation energy to the fourth atomic layer (between the dimer rows)", "definition": "As for the value before, at this site.", "eV": {"r²SCAN+rVV10": -0.04, "HSE06-D3(BJ)": -0.04, "rev-vdW-DF2": -0.05, "RPBE": -0.05}, "agreement": "The slab's 3 methods with dispersion agree on the sign, and span 0.01 eV. RPBE, without dispersion, has the same sign as r²SCAN+rVV10."}, {"quantity": "segregation energy to the fourth atomic layer (under a dimer row)", "definition": "As for the value before, at this site.", "eV": {"r²SCAN+rVV10": 0.02, "HSE06-D3(BJ)": 0.03, "rev-vdW-DF2": 0.02, "RPBE": 0.03}, "agreement": "The slab's 3 methods with dispersion agree on the sign, and span 0.01 eV."}, {"quantity": "segregation energy to the sixth atomic layer", "definition": "As for the value before, at this site.", "eV": {"r²SCAN+rVV10": 0.0, "HSE06-D3(BJ)": 0.0, "rev-vdW-DF2": 0.0, "RPBE": 0.0}, "agreement": "The slab's 3 methods with dispersion span 0.00 eV."}], "notes": ["HSE06-D3(BJ)'s values are less sure, since the program warned of the state “Ge in the top atomic layer”, the state “Ge in the second atomic layer” and the state “Ge in the fourth atomic layer (under a dimer row)” (dispersion reference change)."], "states": {"about": "All of these are r²SCAN+rVV10's, unless a key names another method. An atom's number is its place in the cell, and a bonded neighbour is any atom within about 1.3 times the sum of the covalent radii, which at a saddle can be a mere contact. Bader's charges are left out where their basins were doubtful, and on a slab with covalent bonds between like atoms, where their signs can mislead. Löwdin's are on another scale, and are too positive by the electrons that their orbitals miss, as their mean shows. A slab's gap and edges are those of the whole thin slab at its k-points, surface states and underside included, so they aren't the material's own. Those points omit Γ, so they can overstate even the slab's gap, and serve only to compare states. The dipole is the whole cell's, and is positive where its positive end is on top.", "each": [{"state": "Ge in the top atomic layer", "formula": "GeSi₂₂₃H₃₂", "forms_relaxed_by_dft": 2, "bonded_neighbours_Å": {"Ge11": "Si12 2.45, Si27 2.48, Si23 2.48"}, "loewdin_charges_e": {"Ge11": -0.16, "mean of all atoms": 0.04}, "gap_eV": {"r²SCAN+rVV10": 0.41, "HSE06-D3(BJ)": 0.79}, "band_edges_from_the_vacuum_eV": {"r²SCAN+rVV10": {"highest_filled": -5.24, "lowest_empty": -4.83}, "HSE06-D3(BJ)": {"highest_filled": -5.4, "lowest_empty": -4.61}}, "dipole_e_Å": -0.31, "positions_Å": "Ge11 8.42 7.80 24.71; Si12 10.73 7.80 23.88; Si23 7.91 5.95 23.13; Si27 7.91 9.65 23.13"}, {"state": "Ge in the second atomic layer", "formula": "GeSi₂₂₃H₃₂", "forms_relaxed_by_dft": 4, "bonded_neighbours_Å": {"Ge23": "Si11 2.39, Si38 2.44, Si7 2.45, Si39 2.45"}, "loewdin_charges_e": {"Ge23": -0.06, "mean of all atoms": 0.04}, "gap_eV": {"r²SCAN+rVV10": 0.42, "HSE06-D3(BJ)": 0.8}, "band_edges_from_the_vacuum_eV": {"r²SCAN+rVV10": {"highest_filled": -5.26, "lowest_empty": -4.84}, "HSE06-D3(BJ)": {"highest_filled": -5.43, "lowest_empty": -4.63}}, "dipole_e_Å": -0.33, "positions_Å": "Si7 8.50 3.86 24.58; Si11 8.82 7.83 23.87; Ge23 7.90 5.75 23.15; Si38 5.81 5.85 21.89; Si39 9.77 5.85 21.58"}, {"state": "Ge in the third atomic layer (between the dimer rows)", "formula": "GeSi₂₂₃H₃₂", "forms_relaxed_by_dft": 2, "bonded_neighbours_Å": {"Ge38": "Si54 2.44, Si58 2.44, Si22 2.44, Si23 2.44"}, "loewdin_charges_e": {"Ge38": -0.06, "mean of all atoms": 0.04}, "gap_eV": {"r²SCAN+rVV10": 0.42, "HSE06-D3(BJ)": 0.8}, "band_edges_from_the_vacuum_eV": {"r²SCAN+rVV10": {"highest_filled": -5.26, "lowest_empty": -4.83}, "HSE06-D3(BJ)": {"highest_filled": -5.43, "lowest_empty": -4.62}}, "dipole_e_Å": -0.33, "positions_Å": "Si22 3.74 5.96 23.15; Si23 7.96 5.74 23.15; Ge38 5.85 5.85 21.93; Si54 5.82 3.88 20.50; Si58 5.88 7.83 20.50"}, {"state": "Ge in the third atomic layer (under a dimer row)", "formula": "GeSi₂₂₃H₃₂", "forms_relaxed_by_dft": 2, "bonded_neighbours_Å": {"Ge39": "Si59 2.39, Si55 2.39, Si23 2.45, Si24 2.45"}, "loewdin_charges_e": {"Ge39": -0.04, "mean of all atoms": 0.04}, "gap_eV": {"r²SCAN+rVV10": 0.42, "HSE06-D3(BJ)": 0.79}, "band_edges_from_the_vacuum_eV": {"r²SCAN+rVV10": {"highest_filled": -5.25, "lowest_empty": -4.83}, "HSE06-D3(BJ)": {"highest_filled": -5.41, "lowest_empty": -4.62}}, "dipole_e_Å": -0.34, "positions_Å": "Si23 7.90 5.74 23.17; Si24 11.61 5.96 23.17; Ge39 9.75 5.85 21.57; Si55 9.71 3.86 20.24; Si59 9.80 7.84 20.24"}, {"state": "Ge in the fourth atomic layer (between the dimer rows)", "formula": "GeSi₂₂₃H₃₂", "forms_relaxed_by_dft": 2, "bonded_neighbours_Å": {"Ge58": "Si75 2.43, Si42 2.43, Si38 2.43, Si74 2.44"}, "loewdin_charges_e": {"Ge58": -0.07, "mean of all atoms": 0.04}, "gap_eV": {"r²SCAN+rVV10": 0.42, "HSE06-D3(BJ)": 0.8}, "band_edges_from_the_vacuum_eV": {"r²SCAN+rVV10": {"highest_filled": -5.26, "lowest_empty": -4.84}, "HSE06-D3(BJ)": {"highest_filled": -5.43, "lowest_empty": -4.63}}, "dipole_e_Å": -0.33, "positions_Å": "Si38 5.85 5.82 21.93; Si42 5.85 9.78 21.93; Ge58 5.88 7.80 20.52; Si74 3.96 7.80 19.03; Si75 7.80 7.80 19.03"}, {"state": "Ge in the fourth atomic layer (under a dimer row)", "formula": "GeSi₂₂₃H₃₂", "forms_relaxed_by_dft": 2, "bonded_neighbours_Å": {"Ge59": "Si76 2.38, Si43 2.39, Si39 2.39, Si75 2.39"}, "loewdin_charges_e": {"Ge59": -0.12, "mean of all atoms": 0.04}, "gap_eV": {"r²SCAN+rVV10": 0.42, "HSE06-D3(BJ)": 0.79}, "band_edges_from_the_vacuum_eV": {"r²SCAN+rVV10": {"highest_filled": -5.25, "lowest_empty": -4.84}, "HSE06-D3(BJ)": {"highest_filled": -5.42, "lowest_empty": -4.63}}, "dipole_e_Å": -0.33, "positions_Å": "Si39 9.75 5.82 21.61; Si43 9.75 9.78 21.61; Ge59 9.80 7.80 20.27; Si75 7.74 7.80 19.04; Si76 11.82 7.80 19.03"}, {"state": "Ge in the sixth atomic layer", "formula": "GeSi₂₂₃H₃₂", "forms_relaxed_by_dft": 2, "bonded_neighbours_Å": {"Ge87": "Si102 2.39, Si71 2.40, Si75 2.40, Si103 2.42"}, "loewdin_charges_e": {"Ge87": -0.07, "mean of all atoms": 0.04}, "gap_eV": {"r²SCAN+rVV10": 0.42, "HSE06-D3(BJ)": 0.8}, "band_edges_from_the_vacuum_eV": {"r²SCAN+rVV10": {"highest_filled": -5.26, "lowest_empty": -4.84}, "HSE06-D3(BJ)": {"highest_filled": -5.43, "lowest_empty": -4.63}}, "dipole_e_Å": -0.33, "positions_Å": "Si71 7.72 3.87 19.07; Si75 7.77 7.83 19.07; Ge87 7.76 5.85 17.71; Si102 5.82 5.85 16.30; Si103 9.78 5.85 16.38"}, {"state": "Ge in the ninth atomic layer", "formula": "GeSi₂₂₃H₃₂", "forms_relaxed_by_dft": 2, "bonded_neighbours_Å": {"Ge139": "Si122 2.40, Si151 2.40, Si155 2.40, Si123 2.41"}, "loewdin_charges_e": {"Ge139": -0.08, "mean of all atoms": 0.04}, "gap_eV": {"r²SCAN+rVV10": 0.42, "HSE06-D3(BJ)": 0.8}, "band_edges_from_the_vacuum_eV": {"r²SCAN+rVV10": {"highest_filled": -5.26, "lowest_empty": -4.84}, "HSE06-D3(BJ)": {"highest_filled": -5.43, "lowest_empty": -4.63}}, "dipole_e_Å": -0.33, "positions_Å": "Si122 5.82 7.80 15.01; Si123 9.78 7.80 15.07; Ge139 7.81 7.80 13.68; Si151 7.81 5.83 12.31; Si155 7.81 9.78 12.31"}]}, "run_times": ["r²SCAN+rVV10 relaxation in our DFT code, with the learned potential PET-MAD choosing the steps, 18 runs (256 atoms): 157 to 446 s each on 16 vCPUs (AMD EPYC, AMD EPYC 9755, Intel Xeon).", "r²SCAN+rVV10 single point in our DFT code, with a search for lower electronic states, 18 runs (256 atoms): 350 to 1,435 s each on 16 vCPUs (AMD EPYC, AMD EPYC 9755, Intel Xeon).", "rev-vdW-DF2 single point in our DFT code, with a search for lower electronic states, 8 runs (256 atoms): 134 to 395 s each on 16 vCPUs (AMD EPYC, AMD EPYC 9755, Intel Xeon).", "RPBE single point in our DFT code, with a search for lower electronic states, 8 runs (256 atoms): 109 to 435 s each on 16 vCPUs (AMD EPYC, AMD EPYC 9755, Intel Xeon).", "a run of our DFT code that needed more memory, 3 runs (256 atoms): 561 to 1,205 s each on 16 vCPUs (AMD EPYC, AMD EPYC 9755).", "HSE06-D3(BJ) single point in our DFT code, with a search for lower electronic states, 3 runs (256 atoms): 1,419 to 1,763 s each on 32 vCPUs (AMD EPYC 9755).", "HSE06-D3(BJ) single point in our DFT code, with a search for lower electronic states, 5 runs (256 atoms): 1,183 to 2,771 s each on 16 vCPUs (AMD EPYC, AMD EPYC 9755, Intel Xeon)."]}